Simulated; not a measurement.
{"material": "amorphous Si₇₈Ca₂₂ oxide", "family": "silicate glasses and oxynitrides", "design": {"base": "Si", "second": "Ca", "second_percent": 22, "third": null, "third_percent": 0, "fourth": null, "fourth_percent": 0, "nitrogen": 0}, "nominal_atomic_percent": {"Ca": 7.91, "O": 64.03, "Si": 28.06}, "method": "One cell of this glass, which learned potentials quenched from the melt and DFT then relaxed. One cell's values scatter about the glass's. Springs kept the hot anions from pairing. So fast a quench leaves more disorder than a real glass has, and the composition may really crystallise or unmix. VASP then calculated the cells in r²SCAN+rVV10 at one k-point, without spin. A cell counts as relaxed if no force is over 0.15 eV/Å. A learned potential proposes how the ions follow a strain or a field, and directions in which it slides are pinned. That can leave one cell's modulus a fifth too high. The moduli are Voigt's averages, an upper bound. Neighbours are counted within 1.32 times the cation's usual distance to its three nearest anions, and their means are over the cations. The mean bond length averages each kind of bond's median. The formation energy is from the elements' crystals and molecules, whose runs had their own cutoff and k-meshes, with no correction. The electrons' responses are plain r²SCAN's. The spectrum is of independent electrons on a finer mesh, with the empty bands raised by HSE06's shift. Tauc's line is fitted where α is 30,000 to 200,000 per cm, and no gap is given where it ends well below the cells' lowest transitions. The index is at 633 nm, from ε∞ in a finite field, with that spectrum's dispersion.", "check_against_measurements": {"summary": "Against measurements on dense films and bulk glasses of oxides and oxynitrides, this method's mean error, and its root-mean-square error in a change, were: density 1% low and 5% (45 cases); Young's modulus 18% low and 21% (29 cases); index 1% high and 3% (34 cases); dielectric constant κ 3% low and 37% (76 cases); Tauc gap 13% low and 23% (31 cases, and 1 with no value). Over amorphous materials of all sorts, they were 1% high and 2% for 50 bond lengths, and 1% high and 13% for 53 coordination numbers. No formation energy or thermal conductivity was compared.", "properties": {"density": {"bar": "met", "least_change_taken_as_resolved": "12%"}, "Young's modulus": {"bar": "missed, with an error in a change of 21% (23% among films), against a bar of 11% and 64% for predicting no change", "least_change_taken_as_resolved": "26%"}, "refractive index": {"bar": "missed, with an error in a change of 4.1% among films, against a bar of 3.5% and 19% for predicting no change", "least_change_taken_as_resolved": "7%"}, "dielectric constant κ": {"bar": "missed, with an error in a change of 37% (45% among films), against a bar of 15% and 90% for predicting no change", "least_change_taken_as_resolved": "45%"}, "Tauc gap": {"bar": "missed, with an error in a change of 23%, against a bar of 9% and 39% for predicting no change", "least_change_taken_as_resolved": "26%"}, "mean bond length": {"bar": "missed, with an error in a change of 2.7% among films, against a bar of 2% and 22% for predicting no change", "least_change_taken_as_resolved": "4%"}, "mean coordination number": {"bar": "missed, with an error in a change of 13% (15% among films), against a bar of 10% and 69% for predicting no change", "least_change_taken_as_resolved": "17%"}}}, "atoms_in_the_cell": {"Ca": 8, "O": 64, "Si": 28}, "density_g_per_cm3": 2.538, "youngs_modulus_gpa": 64.647, "mean_coordination": 4.528, "mean_bond_length_angstrom": 1.887, "formation_energy_ev_per_atom": -3.063, "bulk_modulus_gpa": 37.005, "shear_modulus_gpa": 26.739, "failures": [], "structure_from_the_learned_potential": {"cubic_cell_side_angstrom": 11.199, "positions_angstrom": {"Ca": [[8.694, 1.525, 8.401], [7.346, 5.142, 7.17], [7.025, 3.763, 10.342], [9.928, 5.103, 4.821], [3.958, 6.951, 8.171], [1.62, 9.86, 7.207], [4.007, 5.125, 1.996], [6.853, 10.659, 11.029]], "O": [[3.647, 2.247, 9.949], [10.572, 9.666, 8.238], [10.711, 2.761, 7.232], [1.043, 0.614, 6.384], [4.856, 4.187, 0.067], [1.945, 8.986, 4.7], [5.817, 1.718, 5.422], [11.028, 10.349, 10.678], [10.866, 9.256, 5.85], [2.491, 5.246, 6.573], [3.582, 2.537, 4.303], [5.828, 5.735, 3.957], [9.246, 9.604, 1.877], [4.565, 10.951, 10.06], [1.557, 1.733, 2.958], [0.072, 1.638, 10.073], [9.766, 8.123, 10.231], [5.384, 6.182, 6.595], [10.557, 1.481, 1.428], [0.49, 6.248, 10.825], [8.597, 10.615, 9.694], [8.535, 9.11, 4.355], [4.365, 9.8, 3.97], [3.504, 4.601, 8.861], [8.042, 5.029, 2.698], [8.564, 6.636, 5.567], [3.607, 9.187, 8.284], [5.135, 0.891, 2.956], [10.879, 8.235, 3.414], [7.806, 4.127, 5.101], [2.114, 2.767, 7.441], [1.014, 3.062, 5.091], [6.843, 10.203, 2.654], [6.385, 8.098, 5.176], [4.717, 9.891, 1.405], [0.653, 6.746, 5.174], [2.225, 4.371, 3.035], [0.437, 10.578, 2.577], [6.28, 1.604, 10.176], [6.602, 8.523, 10.845], [9.573, 6.486, 1.127], [2.02, 10.919, 9.37], [3.057, 8.94, 10.881], [8.823, 2.436, 10.736], [4.528, 3.54, 6.71], [9.064, 4.382, 8.519], [2.293, 4.329, 11.132], [11.023, 5.329, 6.947], [1.702, 0.568, 0.632], [4.688, 7.135, 0.69], [5.938, 3.332, 3.272], [0.254, 8.353, 1.013], [3.019, 8.178, 2.345], [4.919, 1.181, 7.881], [6.878, 2.92, 7.689], [9.231, 0.213, 6.704], [8.424, 8.882, 6.889], [10.943, 3.816, 0.402], [1.61, 7.46, 7.547], [7.062, 5.948, 0.453], [3.93, 7.295, 4.645], [7.56, 7.634, 2.421], [5.788, 6.306, 9.441], [0.544, 4.295, 9.151]], "Si": [[5.104, 2.119, 4.026], [3.632, 3.827, 10.324], [5.404, 6.804, 5.151], [10.821, 9.265, 2.166], [3.359, 9.956, 9.629], [0.762, 4.667, 10.697], [10.596, 7.299, 0.145], [4.877, 1.264, 9.511], [1.182, 6.234, 6.669], [5.599, 2.324, 6.932], [5.25, 10.503, 2.815], [2.08, 3.01, 3.821], [7.983, 8.117, 5.537], [0.929, 0.296, 10.433], [8.07, 6.3, 1.665], [3.301, 8.575, 3.91], [9.687, 9.934, 6.856], [10.562, 4.188, 8.05], [0.442, 8.324, 4.807], [0.762, 0.834, 1.941], [6.074, 7.044, 10.817], [6.941, 4.513, 3.843], [0.907, 2.158, 6.505], [3.136, 3.982, 7.373], [3.89, 8.537, 0.998], [8.032, 9.122, 2.845], [10.303, 2.348, 0.058], [9.879, 9.687, 9.722]]}}, "structure_relaxed_by_dft": {"cubic_cell_side_angstrom": 11.172, "positions_angstrom": {"Ca": [[8.639, 1.508, 8.374], [7.311, 5.176, 7.203], [7.035, 3.751, 10.304], [9.882, 5.067, 4.803], [3.943, 6.927, 8.161], [1.616, 9.834, 7.165], [4.011, 5.115, 2.012], [6.852, 10.626, 11.002]], "O": [[3.644, 2.221, 9.949], [10.56, 9.661, 8.207], [10.669, 2.756, 7.234], [1.021, 0.612, 6.366], [4.86, 4.175, 0.085], [1.917, 8.96, 4.663], [5.81, 1.716, 5.406], [11.013, 10.331, 10.653], [10.825, 9.232, 5.828], [2.465, 5.232, 6.571], [3.567, 2.519, 4.3], [5.814, 5.736, 3.94], [9.227, 9.588, 1.854], [4.571, 10.903, 10.019], [1.536, 1.756, 2.958], [0.116, 1.652, 10.056], [9.767, 8.098, 10.195], [5.346, 6.164, 6.576], [10.532, 1.455, 1.419], [0.521, 6.233, 10.814], [8.582, 10.588, 9.662], [8.503, 9.112, 4.348], [4.335, 9.781, 3.936], [3.501, 4.577, 8.854], [8.037, 5.021, 2.714], [8.53, 6.629, 5.542], [3.612, 9.166, 8.209], [5.119, 0.899, 2.927], [10.825, 8.196, 3.395], [7.772, 4.124, 5.123], [2.101, 2.751, 7.444], [1.006, 3.073, 5.097], [6.818, 10.179, 2.631], [6.349, 8.097, 5.17], [4.698, 9.868, 1.375], [0.632, 6.719, 5.163], [2.232, 4.385, 3.051], [0.448, 10.548, 2.601], [6.282, 1.59, 10.144], [6.608, 8.491, 10.817], [9.573, 6.487, 1.141], [2.031, 10.89, 9.335], [3.066, 8.882, 10.807], [8.812, 2.406, 10.687], [4.503, 3.535, 6.68], [9.025, 4.386, 8.54], [2.29, 4.292, 11.127], [10.968, 5.316, 6.94], [1.722, 0.548, 0.649], [4.7, 7.102, 0.674], [5.92, 3.334, 3.266], [0.287, 8.353, 1.005], [3.006, 8.148, 2.309], [4.901, 1.185, 7.855], [6.845, 2.941, 7.689], [9.188, 0.231, 6.675], [8.392, 8.869, 6.885], [10.905, 3.808, 0.425], [1.585, 7.448, 7.539], [7.07, 5.919, 0.451], [3.901, 7.276, 4.619], [7.538, 7.616, 2.42], [5.81, 6.264, 9.397], [0.538, 4.288, 9.143]], "Si": [[5.091, 2.115, 4.011], [3.633, 3.805, 10.32], [5.374, 6.797, 5.135], [10.8, 9.246, 2.16], [3.365, 9.917, 9.568], [0.763, 4.648, 10.693], [10.597, 7.288, 0.15], [4.875, 1.251, 9.487], [1.154, 6.218, 6.661], [5.584, 2.332, 6.91], [5.229, 10.483, 2.785], [2.073, 3.02, 3.827], [7.95, 8.114, 5.527], [0.954, 0.297, 10.411], [8.069, 6.286, 1.669], [3.275, 8.552, 3.875], [9.656, 9.925, 6.835], [10.518, 4.183, 8.053], [0.415, 8.293, 4.786], [0.766, 0.827, 1.949], [6.086, 7.008, 10.779], [6.924, 4.51, 3.85], [0.889, 2.158, 6.502], [3.119, 3.97, 7.364], [3.889, 8.502, 0.967], [8.015, 9.109, 2.83], [10.286, 2.333, 0.056], [9.871, 9.664, 9.693]]}}, "run_times": ["melt and quench on the learned potential PET-MAD-S 1.6 (with VASP's single points, to correct its pressure), 6 runs (100 atoms): 4,132 to 8,112 s each on 4 vCPUs (AMD EPYC, Intel Xeon).", "r²SCAN+rVV10 relaxation in VASP, 6 runs (100 atoms): 493 to 1,715 s each on 16 vCPUs (AMD EPYC, Intel Xeon).", "r²SCAN response to a field in VASP, 4 runs (100 atoms): 1,079 to 2,523 s each on 16 vCPUs (AMD EPYC, Intel Xeon).", "r²SCAN response to a field in VASP (again, by damped steps, as the Born charges had missed their sum rule), 3 runs (100 atoms): 2,355 to 3,127 s each on 16 vCPUs (AMD EPYC).", "r²SCAN+rVV10 force constants in VASP, 4 runs (100 atoms): 554 to 957 s each on 16 vCPUs (AMD EPYC).", "r²SCAN+rVV10 elastic constants in VASP, 6 runs (100 atoms): 883 to 1,369 s each on 16 vCPUs (AMD EPYC, Intel Xeon).", "HSE06 levels in VASP, 4 runs (100 atoms): 143 to 207 s each on 16 vCPUs (AMD EPYC, Intel Xeon).", "r²SCAN optical spectrum in VASP, 4 runs (100 atoms): 477 to 852 s each on 16 vCPUs (AMD EPYC)."]}